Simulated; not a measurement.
{"formula": "Zr3Co2Rh", "space_group": "P4/mmm", "property": "electric field gradients and quadrupole couplings", "method": {"name": "r²SCAN", "program": "dft", "known_error": "In our tests on 74 crystals, none a known magnet or with a U, 83 quadrupole couplings lay typically 10% from the measured ones, but small ones can be far off, and in four salts with nearly degenerate d orbitals Fe's Mössbauer splittings were mostly 1.6 to 3 times too large."}, "notes": ["The gradients are for atoms at rest. Vzz is the tensor's principal value of largest size. A coupling is the size of eQVzz/h, for the isotope's tabulated quadrupole moment Q (Stone, IAEA, INDC(NDS)-0833, 2021). A site's number counts its element's sites in the structure's order.", "The gradients are those of the magnetic state, whose order, uneven filling of the orbitals or slight distortion can give a site a gradient or an asymmetry that the structure's symmetry forbids. Where it makes a site's atoms differ, the largest is given. An NQR line leaves out the hyperfine field of that order, which would split it.", "The remaining notes are on the crystal's structure and ground state.", "r²SCAN puts the magnetic metals Cr, Fe and Co too low in energy beside many of their compounds, so one that has been made can seem unstable, most of all where that element is among its competing phases.", "r²SCAN can give a metal moments that are too large, or that the real one lacks, and can choose the wrong order."], "caution": "Some of these results are doubtful; see the notes after them.", "values": {"sites": {"Zr1": {"Vzz_1e21_V_per_m2": -0.59, "asymmetry": 0.0, "isotope": "91Zr", "quadrupole_coupling_size_MHz": 2.51, "highest_NQR_line_MHz": 0.754}, "Zr2": {"Vzz_1e21_V_per_m2": 0.68, "asymmetry": 0.0, "isotope": "91Zr", "quadrupole_coupling_size_MHz": 2.9, "highest_NQR_line_MHz": 0.869}, "Co": {"Vzz_1e21_V_per_m2": 0.5, "asymmetry": 0.0, "Vzz_axis": "along c", "isotope": "59Co", "quadrupole_coupling_size_MHz": 5.12, "highest_NQR_line_MHz": 1.1}, "Rh": {"Vzz_1e21_V_per_m2": -3.81, "asymmetry": 0.0}}}, "structure": {"cell": {"a": 3.247, "c": 9.642}, "sites": [["Zr", "1a", 0, 0, 0], ["Zr", "2g", 0, 0, 0.3287], ["Co", "2h", 0.5, 0.5, 0.1675], ["Rh", "1d", 0.5, 0.5, 0.5]], "relaxed_in": "r²SCAN", "starting_structure": "a calculated one from the Alexandria database"}, "ground_state": {"method": "r²SCAN", "program": "dft", "energy_above_hull_meV_per_atom": 17, "magnetic_order": "ferromagnetic"}, "notes_on_the_results": {"notes": ["By Löwdin's projections, Co's d orbitals hold 7.74 electrons, and dxy + dx²−y² − (dxz + dyz)/2 − dz² is −0.02, with z along the axis of Vzz. These counts move charge from anions to cations, so they compare only between sites with like neighbours, and to about 0.03 electron. A positive imbalance makes Vzz more positive, but uneven p orbitals, which aren't counted, often outweigh it.", "At Zr1, Zr2 and Rh, a coarser mesh of k-points may change the gradient by up to a quarter, or by 0.04 × 10²¹ V/m² where it is small."]}, "run_times": {"this_property": ["r²SCAN single point with electric field gradients, 2 runs (6 atoms, spin-polarised): 26 s (1,800 k-points) and 62 s (3,888 k-points) on 16 vCPUs (AMD EPYC).", "r²SCAN single point (6 atoms, 1,024 k-points, spin-polarised): 54 s on 4 vCPUs (AMD EPYC).", "Together these used 27 vCPU-minutes."]}}